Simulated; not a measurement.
{"formula": "C4H20Cl4CoN2O4", "space_group": "P-1", "property": "refractive index and optical absorption", "method": {"name": "r²SCAN+U+rVV10 by independent particles, moved to HSE06's gap, without excitons, local fields, phonons or spin–orbit coupling", "program": "dft", "known_error": "We have no test on magnets, and in our tests on 54 other crystals with direct gaps over 1.2 eV, it missed the refractive index measured below the gap by 3% on average."}, "notes": ["In a magnet one shift for all transitions is crude, and those within an ion's own shell, which colour many such crystals, are missing.", "The onsets share the error of HSE06's gap. In our tests on 44 magnetic insulators of 3d metals, HSE06 missed the measured gap, mostly an edge of absorption, by 0.7 eV on average, and was usually too wide.", "Coordinates of k are in the reciprocal axes of the conventional cell.", "The remaining notes are on the crystal's structure and ground state.", "In our tests on oxides, the gap in r²SCAN with a U missed measured ones by 0.5 eV on average, and was about as often too wide as too narrow.", "r²SCAN+U+rVV10 can choose the wrong magnetic order, or give one to a crystal that really has none."], "caution": "The crystal's structure or ground state is in some doubt; see the notes after the results.", "values": {"refractive_index_at_long_wavelengths": 1.61, "electronic_permittivity": 2.6, "refractive_index_at_589_nm": 1.63, "refractive_index_at_589_nm_by_polarisation": {"at 28° from b": 1.61, "at 26° from c": 1.63, "at 37° from a": 1.65}, "birefringence_at_long_wavelengths": 0.047, "birefringence_at_589_nm": 0.048, "abbe_number": 57, "onset_of_direct_absorption_at_1_per_μm_eV": 5.67, "onset_above_band_gap_eV": 0.82, "onset_of_direct_absorption_at_10_per_μm_eV": 7.3, "direct_absorption_at_589_nm_per_μm": 0, "efficiency_of_an_ideal_solar_cell_0.5_μm_thick_by_direct_absorption_percent": 0.0}, "structure": {"cell": {"a": 6.227, "b": 6.551, "c": 8.347, "alpha": 83.02, "beta": 86.02, "gamma": 85.74}, "sites": [["N", "2i", 0.309, 0.2568, 0.4266], ["H", "2i", 0.0384, 0.4988, 0.2283], ["H", "2i", 0.0893, 0.8061, 0.73], ["H", "2i", 0.1715, 0.4367, 0.0446], ["H", "2i", 0.2146, 0.8024, 0.2349], ["H", "2i", 0.2205, 0.3689, 0.4829], ["H", "2i", 0.231, 0.1225, 0.4505], ["H", "2i", 0.3941, 0.8466, 0.1013], ["H", "2i", 0.4362, 0.1948, 0.1978], ["H", "2i", 0.4567, 0.2344, 0.4787], ["H", "2i", 0.4435, 0.4549, 0.2367], ["Co", "1a", 0, 0, 0], ["C", "2i", 0.1348, 0.3788, 0.1706], ["C", "2i", 0.3449, 0.3221, 0.25], ["O", "2i", 0.0086, 0.2046, 0.173], ["O", "2i", 0.2417, 0.8181, 0.1172], ["Cl", "2i", 0.2088, 0.7504, 0.4907], ["Cl", "2i", 0.277, 0.1623, 0.8174]], "relaxed_in": "r²SCAN+U+rVV10 (U = 2.3 eV on Co)", "starting_structure": "a measured one from the Crystallography Open Database"}, "ground_state": {"method": "r²SCAN+U+rVV10", "program": "dft", "energy_above_hull_meV_per_atom": 79, "magnetic_order": "ferromagnetic", "kind_of_order_is_decided_in_this_method": false}, "notes_on_the_results": {"notes": ["Every transition is moved up by 1.12 eV, which makes the least direct gap 4.91 eV, as in HSE06. The band gap in HSE06 is 4.85 eV, and without phonons nothing is absorbed between the two.", "The transition across r²SCAN+U+rVV10's least direct gap, at the zone-boundary point k = (0, 0.5, 0), is forbidden or nearly so: its Kane energy 2|p|²/m is under 0.01 eV. The first transition at that point whose mean Kane energy is 1 eV or more lies 2.63 eV higher.", "Direct absorption that is under 1 per μm, but can still matter in a thick piece, begins at the least direct gap of 4.91 eV.", "Some polarisation reaches 1 per μm at 5.64 eV, and each has done so by 6.21 eV. But they don't all reach it at once until 6.72 eV.", "Up to 12 eV, the mean ε₂, smoothed by 0.1 eV, has a peak of 3.2 at 11.4 eV.", "The remaining notes are on the crystal's structure and ground state.", "The magnetic order is undecided, since the lowest states are too close to rank with confidence.", "The gap depends on the order: in r²SCAN+U+rVV10 and on the same k-points, another state, with opposed spins and no net moment, has a gap that is 0.10 eV wider."]}, "run_times": {"this_property": ["HSE06 single point with band energies (35 atoms, 18 k-points, bands at 8 k-points, spin-polarised): 50 s on 16 vCPUs (AMD EPYC).", "r²SCAN+U+rVV10 single point with independent-particle optics (35 atoms, 120 k-points, 60-point k-mesh for the optics, 147 bands, k·p interpolation between the k-points, spin-polarised): 79 s on 16 vCPUs (AMD EPYC).", "r²SCAN+U+rVV10 single point with independent-particle optics (35 atoms, 120 k-points, 1 k-point for the optics, 58 empty bands, spin-polarised): 1.8 min on 16 vCPUs (AMD EPYC).", "Together these used 63 vCPU-minutes."]}}